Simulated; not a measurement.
{"formula": "TaMnSi2", "space_group": "Immm", "property": "orbital make-up of the electronic states", "method": {"name": "r²SCAN, with Löwdin's projections of the states", "program": "our DFT code", "known_error": "In our tests on 61 crystals, our DFT code and VASP agreed within 0.05 eV on a centre and 1 point on a share nine times in ten, but another choice of orbitals often changes a share by 10 to 60% of itself, and typically moves a centre by 0.1 eV, or by 0.3 for an early metal's d and 0.7 for a metal's p."}, "notes": ["Our DFT code projects the states on free atoms' orbitals, made orthogonal by Löwdin's method, and our own script averages over energy, so counts and shares are approximate.", "A shell's centre is the mean energy of the middle 80% of its filled states, over all its element's atoms, and its marks are the means around their 10% and 90% points. Its count includes its share of the bonds, so a formally empty shell has one too.", "Energies are from the Fermi level, and states are counted down to −12 eV, or −17 for Ta 5d and Si 3p. A shell may have gaps between its marks, so its centre is a mean and needn't be a level. Weight in a distant band can pull a mark far out, and the centre too.", "Densities of states are of both spins, and are converged to about 5%, except beside narrow peaks and in dips. Those at the Fermi level are averaged over about 0.1 eV, so beside a steep edge they take in its tail.", "The rest of the states lies in shells that aren't named, such as most elements' outer s, or in no orbital, as between the atoms. Most metals' empty p shells aren't projected on, so their neighbours' counts and shares take in part of that weight.", "These states are calculated without spin–orbit coupling, which would split Ta 5d.", "The remaining notes are on the crystal's structure and ground state.", "r²SCAN can give a metal moments that are too large, or that the real one lacks, and can choose the wrong order."], "values": {"filled_shells": {"Ta 5d": {"electrons_per_atom": 4.2, "centre_eV": -3.25, "lower_mark_eV": -7.4, "upper_mark_eV": -0.7}, "Mn 3d": {"electrons_per_atom": 6.1, "centre_eV": -2.32, "lower_mark_eV": -5.0, "upper_mark_eV": -0.6}, "Si 3p": {"electrons_per_atom": 2.8, "centre_eV": -4.64, "lower_mark_eV": -9.2, "upper_mark_eV": -1.8}}, "states_at_the_fermi_level_per_eV_per_atom": 0.36, "mean_states_per_eV_per_atom_in_ranges_from_the_fermi_level": {"−1.5 to 0 eV": 0.61, "−0.3 to 0 eV": 0.47, "0 to 0.3 eV": 0.41, "0 to 1.5 eV": 0.53}, "shares_at_the_fermi_level_percent": {"Mn 3d": 45, "Ta 5d": 34, "Si 3p": 13, "the rest": 8}, "states_at_the_fermi_level_per_eV_per_atom_of_its_element": {"Ta 5d": 0.49, "Mn 3d": 0.66, "Si 3p": 0.095}}, "structure": {"cell": {"a": 4.986, "b": 7.694, "c": 16.625}, "sites": [["Ta", "4i", 0, 0, 0.1424], ["Ta", "8l", 0, 0.2628, 0.4069], ["Mn", "4g", 0, 0.2492, 0], ["Mn", "8k", 0.25, 0.25, 0.25], ["Si", "4e", 0.2583, 0, 0], ["Si", "4f", 0.2575, 0.5, 0], ["Si", "4i", 0, 0, 0.3028], ["Si", "4j", 0.5, 0, 0.209], ["Si", "8l", 0, 0.3488, 0.1343]], "relaxed_in": "r²SCAN", "starting_structure": "a calculated one from the Open Quantum Materials Database"}, "ground_state": {"method": "r²SCAN", "program": "our DFT code", "energy_above_hull_meV_per_atom": 20, "magnetic_order": "antiferromagnetic"}, "notes_on_the_results": {"notes": ["Within 1.5 eV of the Fermi level the density of states, per eV and atom and averaged over about 0.1 eV, is highest (0.84) at −1.35 eV. Within 1.5 eV of the Fermi level it is lowest (0.35) at +0.05 eV."]}, "run_times": {"this_property": ["Our DFT code, r²SCAN single point with density of states (48 atoms, 105 k-points, 468-point k-mesh for the density of states, spin-polarised): 7.5 min on 16 vCPUs (AMD EPYC)."]}}